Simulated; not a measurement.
{"property": "adsorption energy", "adsorbate": "C6H6", "adsorbate_name": "benzene", "adsorbate_formula": "C6H6", "surface": "bare Ru(0001)", "series": ["Adsorption of substituted benzenes on bare Ru(0001), changing the substituent", "Adsorption of aromatic rings on bare Ru(0001), changing the ring", "Adsorption of C6H6 on the close-packed faces of bare metals, changing the metal", "Adsorption of C6H6 on the metals, nitrides and oxides that meet in selective deposition, changing the surface", "Adsorption of C6H6 on Ru(0001), changing how the surface is ended"], "definition": "The energy of the slab with one adsorbate, less those of the relaxed clean slab and the free adsorbate, so that a negative one means binding. It has no zero-point, thermal or spin–orbit term.", "method": "Plane-wave PAW DFT, with a dipole correction and Gaussian smearing of 0.2 eV, extrapolated to none. r²SCAN+rVV10 relaxed the slabs at a cutoff of 570 eV with a shifted 2×2 mesh, and their energies are single points with a shifted 3×3 mesh. rev-vdW-DF2 and vdW-DF2 each relaxed the lowest structure and its references again, with no search of its own (so a looser form may be lower in it) and with the slab scaled to its own lattice, at 510 eV (570 for vdW-DF2). The free adsorbate is in a box, at Γ with 0.01 eV of smearing, relaxed from a conformer that the learned potential OrbMol chose. The DFT code's cutoffs are the middle of a smooth edge, and its single points have its search for lower electronic states. The slab's runs have no spin.", "slab": "The slab was cut from the bulk crystal, with 4 atomic layers. The lowest 2 are held at the bulk's places. Its cell has 64 Ru, and one adsorbate on one side, which is 0.99 per nm².", "search": "The learned potential PET-MAD with D3 and another learned potential proposed poses from 240 starts and 54 further moves. DFT took a few steps in 5 trials, and went on to relax 2. The search was for the whole molecule, and didn't look for its reactions, whose products may lie much lower. Starts were put in contact, so a barrier may lie between the gas and a structure here.", "known_errors": "Against 16 measured energies of NH₃ and small organic molecules on Cu, Ag, Au and Pt, r²SCAN+rVV10 failed our check. It missed them by 0.22 eV on average (31% of their mean), always binding too strongly, and changes between like cases by 0.22 eV (42%). The other methods' errors in the energies were 11% in rev-vdW-DF2, 34% in vdW-DF2 and 55% in RPBE (4 cases). Against the RPA on its own structures, on Cu, Ru, Mo and TiN, r²SCAN+rVV10 bound molecules more strongly by 0.42 eV on average (44%, in 38 cases), and atoms and radicals by 0.45 eV (12%, in 17). rev-vdW-DF2 did so by 21% and 13%. In 70 random cases, two searches that were at least as thorough as this one differed by over 0.05 eV in five (by up to 1.2 eV, or about 50%), and in a sixth only one of them found a minimum with the molecule whole. So a lower structure is missed in a few per cent or more. In 25 cases, 1.3 to 2 times the area moved the energy by 0.02 eV on average (1%), and 0.19 at most. On ten metallic faces two more held layers moved CO's and O's energies by 0.06 eV on average (2%), and by 0.13 at most.", "adsorption_energy_eV": {"r²SCAN+rVV10": -2.77, "rev-vdW-DF2": -2.45, "vdW-DF2": -0.74}, "agreement": "The 3 functionals agree on the sign. They span 2.03 eV, or 73% of r²SCAN+rVV10's value.", "log10_of_the_desorption_rate_per_s": {"about": "Only an estimate, which takes the binding energy for the barrier. Its prefactor of 1e16 per second is assumed, and could be off by two or three powers of ten. Each 0.1 eV of error in the energy is about another, and r²SCAN+rVV10 mostly binds too strongly, so the true rate is probably higher, and may lie outside the range. A reaction may come first.", "150 °C": {"r²SCAN+rVV10": -17, "range_over_the_functionals": [-17, 7]}, "300 °C": {"r²SCAN+rVV10": -8, "range_over_the_functionals": [-8, 9]}}, "in_r²SCAN+rVV10": {"geometry": {"about": "A bond here is a distance within 0.4 Å of the sum of two covalent radii, or 0.3 Å with H.", "binding": "3 of its C are each bonded to 1 Ru of the surface.", "bonds_to_the_surface": {"adsorbate C (which had bonds to 2 C and 1 H) to surface Ru": {"ang": [2.15, 2.15, 2.15], "bond_index_ICOBI": [0.41, 0.4, 0.4]}}, "height_of_its_lowest_C_over_the_outermost_Ru_ang": 2.11, "its_most_changed_bonds_free_and_adsorbed_ang": {"C–C": [[1.39, 1.439], [1.39, 1.439], [1.39, 1.438], [1.39, 1.438]], "C–H": [[1.083, 1.094], [1.083, 1.093], [1.083, 1.093], [1.083, 1.084]]}, "largest_move_in_the_slab_but_for_H_ang": {"Ru": 0.06}, "shortest_distance_to_its_periodic_images_ang": 6.48}, "parts_of_the_energy_eV": {"straining_the_slab": 0.17, "straining_the_adsorbate": 1.01, "between_its_periodic_images_without_the_slab": 0.0, "joining_the_two_in_those_shapes": -3.95}, "rVV10's_term_within_the_whole_eV": -0.75, "bader_charges_e": {"net_on_the_adsorbate's_atoms": -0.39, "at_its_closest_bonds_before_and_after": {"adsorbate C (which had bonds to 2 C and 1 H)": [-0.01, -0.11], "surface Ru": [-0.06, 0.11]}}, "dipole_of_the_free_adsorbate_debye": 0.0, "work_function_clean_and_covered_eV": [5.15, 4.11], "d_band_centre_of_the_clean_site_from_the_fermi_level_eV": {"Ru": -1.59}, "other_relaxed_structures": [{"binding": "6 of its C are each bonded to 1 Ru of the surface.", "closest_bonds": ["adsorbate C (which had bonds to 2 C and 1 H) to surface Ru, 2.23 Å", "adsorbate C (which had bonds to 2 C and 1 H) to surface Ru, 2.24 Å"], "energy_from_the_same_zero_eV": -2.7}], "structure": {"about": "In Å, from the slab's nearest atom, with z along the outward normal.", "cell_ang": [[10.788, 0.0, 0.0], [-5.394, 9.343, 0.0], [0.0, 0.0, 27.0]], "adsorbate": ["C -1.40 2.25 2.15", "C -2.64 1.52 2.08", "C -2.65 0.08 2.15", "C -1.40 -0.62 2.08", "C -0.15 0.08 2.14", "C -0.17 1.52 2.08", "H -1.41 3.26 2.56", "H -3.56 2.05 2.35", "H -3.52 -0.42 2.56", "H -1.40 -1.68 2.35", "H 0.72 -0.42 2.55", "H 0.75 2.05 2.35"], "nearest_atoms_of_the_slab": ["Ru 0.00 0.00 0.00", "Ru -2.76 0.00 0.01", "Ru -1.38 2.39 0.01", "Ru -4.11 2.37 -0.02", "Ru -1.38 -2.36 -0.02", "Ru 1.35 2.38 -0.02", "Ru -2.73 4.72 -0.04", "Ru -5.46 0.01 -0.04", "Ru -4.10 -2.34 -0.04", "Ru -0.02 4.73 -0.04", "Ru 1.34 -2.34 -0.04", "Ru 2.70 0.01 -0.04"]}}, "as_the_other_functionals_relaxed_it": {"rev-vdW-DF2": {"lattice_longer_by_percent": 0.5, "bond_from_its_C_to_Ru_ang": 2.15}, "vdW-DF2": {"lattice_longer_by_percent": 3.6, "bond_from_its_C_to_Ru_ang": 2.35}}, "orbital_levels_from_the_vacuum_eV": {"about": "An empty level within 1.2 eV of the vacuum is left out.", "r²SCAN+rVV10": {"free_adsorbate": {"highest_filled": -6.51}}}, "runs_below": "They are those on the slab with its adsorbate, and any that ran out of memory. The references' had like inputs, and are left out with their warnings. The first steps were stopped after six on purpose, which the DFT code can call a failure.", "run_times": ["relaxations with a learned potential, and not DFT (76 atoms): 30 s on one shared H100.", "search for poses with the learned potential PET-MAD-S 1.6.0 and D3 (76 atoms): 682 s on 16 vCPUs (AMD EPYC).", "r²SCAN+rVV10 first steps from several poses in the DFT code, 2 runs (76 atoms): 247 to 851 s each on 8 vCPUs (AMD EPYC).", "r²SCAN+rVV10 single point, 2 runs (76 atoms): 302 to 881 s each on 8 vCPUs (AMD EPYC).", "rev-vdW-DF2 relaxation (76 atoms): 208 s on 8 vCPUs (AMD EPYC).", "rev-vdW-DF2 single point (76 atoms): 101 s on 8 vCPUs (AMD EPYC).", "vdW-DF2 relaxation (76 atoms): 667 s on 8 vCPUs (AMD EPYC).", "vdW-DF2 single point (76 atoms): 147 s on 8 vCPUs (AMD EPYC)."]}